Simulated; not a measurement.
{"formula": "Sc2Zr", "space_group": "C2/c", "property": "relaxed structure and formation energy", "method": {"name": "r²SCAN", "program": "dft", "known_error": "On alloys and other crystals with few anions or none in our tests, it missed measured formation enthalpies by 0.05 eV per atom and volumes by 1.5% on average. Its competing phases and elements may have used any of our builds. Put on one zero, their energies agreed within 0.13 meV per atom in nine of ten, but about one magnetic run in fifty ended in another state."}, "notes": ["A learned potential took the relaxation's first steps, and DFT finished it. No distortion of lower symmetry was looked for, except any that an order of spins or orbitals brings, so the crystal may be unstable against one.", "The hull is built from a list of measured and predicted phases of these elements, in the same method. Most of those were relaxed by a learned potential and then loosely by DFT, which in a few left the potential's cell as it was.", "In our tests the cohesive energies of 22 transition metals missed by 0.4 eV per atom on average, and a compound carries its elements' errors in proportion.", "The states at the Fermi level are averaged over about 0.1 eV.", "The formation energy is relative to hcp Sc (ferromagnetic in r²SCAN, unlike the real metal; the moments lower that metal by about 40 meV per Sc atom) and ω-Zr (lower in r²SCAN than its usual form)."], "caution": "Some of these results are doubtful; see the notes after them.", "values": {"formation_energy_eV_per_atom": 0.01, "energy_above_hull_meV_per_atom": 18, "cohesive_energy_eV_per_atom": 4.57, "band_gap_eV": 0.0, "states_at_fermi_level_per_eV_per_atom": 1.1, "unenhanced_sommerfeld_coefficient_mJ_per_K2_per_mol_of_atoms": 2.6, "density_g_per_cm3": 4.15, "volume_Å3_per_atom": 24.16, "magnetic_order": "antiferromagnetic", "kind_of_order_is_decided_in_this_method": false, "net_moment_μB_per_formula_unit": 0.0, "dimensions_of_bonding": 3, "is_polar": false, "nearest_neighbours_Å": {"Sc–Sc": 3.15, "Zr–Zr": 3.15}, "neighbours": {"Sc": "7 Sc at 3.15 to 3.35 Å and 5 Zr at 3.16 to 3.37 Å [anticuboctahedron]", "Zr": "2 Zr at 3.15 Å and 10 Sc at 3.16 to 3.37 Å [anticuboctahedron]"}, "lowest_mixture_of_other_formulas": [{"formula": "Sc", "share_of_atoms": 0.625}, {"formula": "ScZr8", "space_group": "P6/mmm", "share_of_atoms": 0.375, "formation_energy_eV_per_atom": -0.02, "structure_is_by_analogy": true}], "energy_above_that_mixture_meV_per_atom": 18}, "structure": {"cell": {"a": 9.873, "b": 5.731, "c": 6.059, "beta": 122.26}, "sites": [["Sc", "8f", 0.1657, 0.0869, 0.2383], ["Zr", "4e", 0, 0.5766, 0.25]], "relaxed_in": "r²SCAN", "before_relaxation": {"source": "a calculated one from the Open Quantum Materials Database", "space_group": "C2/c", "cell": {"a": 9.787, "b": 5.687, "c": 6.016, "beta": 122.32}, "sites": [["Sc", "8f", 0.1668, 0.0871, 0.2417], ["Zr", "4e", 0, 0.577, 0.25]]}}, "notes_on_the_results": {"notes": ["Another structure of this formula, one from the Materials Project in space group C2/m, lies 13 meV per atom below the crystal. That structure has a formation energy of −0.002 eV per atom and 24.2 Å³ per atom, and is listed with 6 atoms in its primitive cell. On its own mesh of k-points, that structure's gap is zero in r²SCAN.", "The magnetic order is undecided, since the lowest states are too close to rank with confidence. DFT often gives a metal weak moments that the real one lacks, so this one's may not be real."]}, "run_times": {"relaxation_and_ground_state": ["The learned potential PET-MAD, first guess at the structure, which DFT may not use (6 atoms): 12 s on 4 vCPUs (AMD EPYC).", "r²SCAN single point, 7 runs (6 atoms): from 10 s (6×6×6 k-mesh, light settings) to 37 s (6×6×6 k-mesh, spin-polarised, light settings) on 4 vCPUs (AMD EPYC), summing to 2.9 min.", "r²SCAN single point, 6 runs (spin-polarised): from 10 s to 56 s (both of those: 12 atoms, 108 k-points, light settings) on 16 vCPUs (AMD EPYC), summing to 2.4 min.", "r²SCAN relaxation, 3 runs (6 atoms): from 9 s (288 k-points, 5 steps) to 64 s (648 k-points, spin-polarised, 5 steps) on 16 vCPUs (AMD EPYC), summing to 1.8 min.", "r²SCAN single point with band energies (6 atoms, 648 k-points, bands at 434 k-points, spin-polarised): 39 s on 16 vCPUs (AMD EPYC).", "Together these used 90 vCPU-minutes."]}}